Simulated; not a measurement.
{"formula": "YCo6P4", "space_group": "P-6m2", "property": "magnetic ground state among collinear orders", "method": {"name": "r²SCAN", "program": "dft", "known_error": "On metals of V to Ni other than oxides and halides in our tests, it told rightly whether a magnet has a net moment or is an antiferromagnet in 82 of 96, made strong magnets' net moments 14% too large on average, and gave moments to 13 of 22 that have no magnetic order. Its competing phases and elements may have used any of our builds. Put on one zero, their energies agreed within 0.13 meV per atom in nine of ten, but about one magnetic run in fifty ended in another state."}, "notes": ["The moments are spins alone, and a site's is that within a sphere whose radius is about 0.4 of its atom's shortest bond.", "A label such as Co1 counts that element's sites, in the structure's order.", "r²SCAN puts the magnetic metals Cr, Fe and Co too low in energy beside many of their compounds, so one that has been made can seem unstable, most of all where that element is among its competing phases.", "Plain r²SCAN's moments in the antiferromagnetic metals that we tested were about right where the measured ones are large, but 1 to 2 μB too high where those are about 2 μB or less. Plain r²SCAN also gives moments, small or large, to many metals that have no magnetic order."], "caution": "Some of these results are doubtful; see the notes after them.", "values": {"magnetic_order": "antiferromagnetic", "kind_of_order_is_decided_in_this_method": true, "net_moment_μB_per_formula_unit": 0.0, "site_moments_μB": {"Co1": [0.78, -0.78, 0.58, -0.58], "Co2": [0.75, -0.75, 0.65, -0.65]}, "list_of_orders": [{"order": "the ground state's order (spins opposed in none of the Co2–Co2 pairs at 2.54 Å, 2/3 of the Co1–Co1 pairs at 2.59 Å, none of the Co2–Co2 pairs at 3.52 Å and 2/3 at 3.96 Å)", "energy_meV_per_magnetic_atom": -9.4}, {"order": "spins opposed in none of the Co2–Co2 pairs at 2.54 Å, all at 3.52 Å and none at 3.96 Å (0.8 μB on only half of the Co)", "energy_meV_per_magnetic_atom": -7.5}, {"order": "parallel spins", "energy_meV_per_magnetic_atom": 0}]}, "structure": {"cell": {"a": 6.495, "c": 3.528}, "sites": [["Y", "1a", 0, 0, 0], ["Co", "3j", 0.533, 0.467, 0], ["Co", "3k", 0.203, 0.797, 0.5], ["P", "1c", "1/3", "2/3", 0], ["P", "3k", 0.8098, 0.1902, 0.5]], "relaxed_in": "r²SCAN", "starting_structure": "a calculated one from the Alexandria database"}, "ground_state": {"method": "r²SCAN", "program": "dft", "energy_above_hull_meV_per_atom": 33}, "notes_on_the_results": {"notes": ["By their coarse meshes of k-points, the list's energies can be several meV off.", "Spins are parallel out to 2.54 Å, and opposed in 2/3 of the Co1–Co1 pairs at 2.60 Å and in none of the Co1–Co2 pairs at 2.65 Å. The spins form (100) layers 1.5 to 2.1 Å apart, three up and three down.", "This is the lowest state found from 17 collinear starts. The list's distances and energies, per Co, are from rougher runs with fewer k-points, on the structure relaxed from parallel spins. With the two compared states relaxed and with the full k-points, this state lies 10.9 meV per Co below parallel spins. The list leaves out further states, from +3.6 up."]}}